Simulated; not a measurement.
{"formula": "MnCu7", "space_group": "Fm-3m", "property": "dilute substitutional solute", "of": {"solute": "S"}, "method": {"name": "r²SCAN supercell, relaxed in a fixed cell and corrected for its strain", "program": "dft", "known_error": "In pure non-magnetic metals, plain r²SCAN missed 22 measured heats of solution by 0.13 eV on average and up to 0.5, 32 changes of volume by 0.6 Å³ and up to 3.8, with transition metals' the worst, and 18 bindings with a vacancy by 0.07 eV and up to 0.2, and all three heats at saturation were 0.3 to 0.7 eV too high; no compound was checked; no magnet was checked in this functional."}, "notes": ["One atom of S took the place of one of Mn or Cu in an antiferromagnetic supercell of 64 atoms that repeats every 10.2 Å, and the atoms were relaxed in the fixed cell. Each of four unlike sites was calculated.", "No site between the atoms was calculated. Each relaxation kept its starting symmetry, so a lower form with less would have been missed. Zero-point motion and the entropy of vibrations are left out.", "An element's sites are numbered in the order in which the structure lists them.", "The remaining notes are on the crystal's structure and ground state.", "r²SCAN can give a metal moments that are too large, or that the real one lacks, and can choose the wrong order."], "caution": "The crystal's structure or ground state is in some doubt; see the notes after the results.", "values": {"replaces": "Mn", "heat_of_solution_from_its_element_eV": 0.03, "chemical_potential_of_the_replaced_atom_for_that_heat_from_its_element_eV": -0.18, "heat_of_solution_at_saturation_eV": 2.09, "change_of_volume_Å3_per_solute_atom": 0.1}, "structure": {"cell": {"a": 7.248}, "sites": [["Mn", "4a", 0, 0, 0], ["Cu", "4b", 0.5, 0.5, 0.5], ["Cu", "24d", 0, 0.25, 0.25]], "relaxed_in": "r²SCAN", "starting_structure": "an ordered model of a disordered alloy, made by putting other elements into a structure from the Materials Project or the Crystallography Open Database and relaxing it with the learned potential PET-OMat"}, "ground_state": {"method": "r²SCAN", "program": "dft", "energy_above_hull_meV_per_atom": 37, "magnetic_order": "antiferromagnetic"}, "notes_on_the_results": {"notes": ["Its heat of solution on Mn is 0.03 eV, counted from orthorhombic S₈ (space group Fddd). That is for the growth of the host that favours the solute most, with a chemical potential, counted from the element at 0 K, of −0.18 eV for Mn, in equilibrium with elemental Cu. It would be 0.26 eV on Cu2, 0.33 eV on Cu2 and 0.83 eV on Cu1, in the growth that favours each. At saturation the heat on Mn is 2.09 eV, with chemical potentials, counted from the elements at 0 K, of −2.06 eV for S and −0.18 eV for Mn, in equilibrium with elemental Cu and solid MnS from the Materials Project. The higher that is, the less dissolves. The host lies 37 meV per atom above its competing phases, which set the chemical potentials. Its own atoms' are on average that much higher, and one element's may be several times that, which would shift the heats.", "Relaxing moves the nearest atoms: 12 Cu by 0.02 Å outwards on average. By the cell's stress and the host's bulk modulus, each atom of S would hardly change the crystal's volume, by 0.1 Å³. The S itself has next to no moment. The cell has a net moment of 4.19 μB.", "The remaining notes are on the crystal's structure and ground state.", "In its magnetic order, a distortion strains the crystal by up to 0.5%, which is averaged out in the structure that is given."]}, "run_times": {"this_property": ["Choice of a supercell: 2 s on 16 vCPUs (AMD EPYC).", "r²SCAN single point, 6 runs (spin-polarised): from 27 s (16 atoms, 800 k-points) to 4.1 min (64 atoms, 200 k-points) on 16 vCPUs (AMD EPYC), summing to 12 min.", "r²SCAN single point (64 atoms, 200 k-points, spin-polarised): 6.2 min on 32 vCPUs (AMD EPYC).", "r²SCAN relaxation in a fixed cell, 8 runs (64 atoms, 3×3×3 k-mesh, spin-polarised, 4 steps): 60 s to 3.7 min each on 16 vCPUs (AMD EPYC), summing to 14 min.", "Together these used 10 vCPU-hours.", "Its runs, timed or not, include those on the perfect crystal, but not any shared ones behind its elements' energies and its competing phases."]}}